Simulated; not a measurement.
{"formula": "MgS", "space_group": "R3m", "property": "effective masses", "method": {"name": "r²SCAN without spin–orbit coupling or phonons, as the bare bands' conductivity masses, averaged over each edge's carriers at 300 K", "program": "The DFT code and BoltzTraP2 26.3.1", "known_error": "In our tests against HSE06 with spin–orbit coupling, r²SCAN's mean masses were 8% off for the electrons of 12 semiconductors and 13% off for the holes of nine, which were mostly too light."}, "notes": ["A carrier's mass is the harmonic mean over directions.", "The distance to the next band is the least at one k-point, among the states within 0.1 eV of the edge.", "The remaining notes are on the crystal's structure and ground state.", "The gap in r²SCAN is typically 20 to 30% too narrow, by our tests."], "values": {"electron_mass_mₑ": 0.29, "electron_masses_by_direction_mₑ": {"in the ab plane": 0.29, "along c": 0.3}, "electron_density_of_states_mass_mₑ": 0.28, "effective_density_of_conduction_states_at_300_K_per_cm3": 3.8e+18, "conduction_bottom_at": "Γ", "distance_to_the_next_conduction_band_eV": 0.25, "hole_mass_mₑ": 2.0, "hole_masses_by_direction_mₑ": {"in the ab plane": 3.5, "along c": 1.0}, "hole_density_of_states_mass_mₑ": 2.4, "effective_density_of_valence_states_at_300_K_per_cm3": 9.3e+19, "valence_top_at": "Γ", "distance_to_the_next_valence_band_eV": 0.0}, "structure": {"cell": {"a": 4.021, "c": 77.766}, "sites": [["Mg", "3a", 0, 0, 0], ["Mg", "3a", 0, 0, 0.0832], ["Mg", "3a", 0, 0, 0.1664], ["Mg", "3a", 0, 0, 0.2496], ["Mg", "3a", 0, 0, 0.6248], ["Mg", "3a", 0, 0, 0.7083], ["Mg", "3a", 0, 0, 0.7915], ["Mg", "3a", 0, 0, 0.8747], ["S", "3a", 0, 0, 0.0316], ["S", "3a", 0, 0, 0.1148], ["S", "3a", 0, 0, 0.198], ["S", "3a", 0, 0, 0.2812], ["S", "3a", 0, 0, 0.6564], ["S", "3a", 0, 0, 0.7398], ["S", "3a", 0, 0, 0.823], ["S", "3a", 0, 0, 0.9062]], "relaxed_in": "r²SCAN", "starting_structure": "a guess, made by putting other elements into another crystal's structure, and relaxing or resizing it with learned potentials"}, "ground_state": {"method": "r²SCAN", "program": "dft", "energy_above_hull_meV_per_atom": 25, "magnetic_order": "none"}, "notes_on_the_results": {"notes": ["The remaining notes are on the crystal's structure and ground state.", "The crystal lies 25 meV per atom above another structure of this formula, a measured one (COD 9008672) in space group Fm-3m."]}, "run_times": {"this_property": ["r²SCAN single point with band energies, 2 runs (16 atoms, 49 k-points): 18 s (bands at 22 k-points) and 19 s (bands at 24 k-points) on 4 vCPUs (AMD EPYC).", "r²SCAN single point with band energies, 4 runs (16 atoms, 49 k-points): from 12 s (bands at 61 k-points) to 29 s (bands at 320 k-points) on 16 vCPUs (AMD EPYC), summing to 83 s.", "BoltzTraP2, band interpolation and Boltzmann transport (16 atoms, 18 bands, 139 irreducible k-points): 18 s on 4 vCPUs (AMD EPYC).", "Together these used 26 vCPU-minutes."]}}